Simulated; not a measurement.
{"formula": "MgAu5Zn4", "space_group": "P4/mmm", "property": "relaxed structure and formation energy", "method": {"name": "r²SCAN", "program": "dft", "known_error": "On alloys and other crystals with few anions or none in our tests, it missed measured formation enthalpies by 0.05 eV per atom and volumes by 1.5% on average. Its competing phases and elements may have used any of our builds. Put on one zero, their energies agreed within 0.13 meV per atom in nine of ten, but about one magnetic run in fifty ended in another state."}, "notes": ["A learned potential took the relaxation's first steps, and DFT finished it. No distortion of lower symmetry was looked for, except any that an order of spins or orbitals brings, so the crystal may be unstable against one.", "The values with spin–orbit coupling rest on a further run, with no atom moved. All the others leave it out.", "The hull is built from a list of measured and predicted phases of these elements, in the same method. Most of those were relaxed by a learned potential and then loosely by DFT, which in a few left the potential's cell as it was.", "In our tests the cohesive energies of 22 transition metals missed by 0.4 eV per atom on average, and a compound carries its elements' errors in proportion.", "The states at the Fermi level are averaged over about 0.1 eV.", "A label such as Au1 counts that element's sites, in the structure's order.", "The formation energy is relative to hcp Mg, fcc Au and hcp Zn.", "Our list of phases has no other structure of this formula, so none was compared."], "structure": {"cell": {"a": 3.165, "c": 15.959}, "sites": [["Mg", "1a", 0, 0, 0], ["Au", "1d", 0.5, 0.5, 0.5], ["Au", "2h", 0.5, 0.5, 0.1087], ["Au", "2h", 0.5, 0.5, 0.3039], ["Zn", "2g", 0, 0, 0.2061], ["Zn", "2g", 0, 0, 0.4015]], "relaxed_in": "r²SCAN", "before_relaxation": {"source": "a calculated one from the Alexandria database", "space_group": "P4/mmm", "cell": {"a": 3.256, "c": 15.613}, "sites": [["Mg", "1a", 0, 0, 0], ["Au", "1d", 0.5, 0.5, 0.5], ["Au", "2h", 0.5, 0.5, 0.1062], ["Au", "2h", 0.5, 0.5, 0.3029], ["Zn", "2g", 0, 0, 0.2038], ["Zn", "2g", 0, 0, 0.4013]]}}, "values": {"formation_energy_eV_per_atom": -0.301, "energy_above_hull_meV_per_atom": 10, "cohesive_energy_eV_per_atom": 2.77, "band_gap_eV": 0.0, "states_at_fermi_level_per_eV_per_atom": 0.23, "unenhanced_sommerfeld_coefficient_mJ_per_K2_per_mol_of_atoms": 0.53, "density_g_per_cm3": 13.2, "volume_Å3_per_atom": 15.98, "magnetic_order": "none", "formation_energy_with_spin_orbit_eV_per_atom": -0.307, "band_gap_with_spin_orbit_eV": 0.0, "states_at_fermi_level_with_spin_orbit_per_eV_per_atom": 0.23, "dimensions_of_bonding": 3, "is_polar": false, "nearest_neighbours_Å": {"Au–Zn": 2.72, "Mg–Au": 2.83}, "neighbours": {"Mg": "8 Au at 2.83 Å and 4 Mg at 3.16 Å", "Au1": "8 Zn at 2.73 Å and 6 Au (2 at 3.13 and 4 at 3.16 Å)", "Au2": "4 Zn at 2.72 Å, 4 Mg at 2.83 Å and 5 Au (1 at 3.11 and 4 at 3.16 Å)", "Au3": "8 Zn at 2.73 Å and 6 Au (1 at 3.11, 1 at 3.13 and 4 at 3.16 Å)", "Zn1": "8 Au (4 at 2.72 and 4 at 2.73 Å) and 5 Zn (1 at 3.12 and 4 at 3.16 Å)", "Zn2": "8 Au at 2.73 Å and 6 Zn (1 at 3.12, 1 at 3.14 and 4 at 3.16 Å)"}, "shortest_distances_of_other_pairs_Å": {"Mg–Zn": 3.29}, "lowest_mixture_of_other_formulas": [{"formula": "AuZn", "space_group": "P2_13", "share_of_atoms": 0.6, "formation_energy_eV_per_atom": -0.232, "structure_is_by_analogy": true}, {"formula": "MgAu2Zn", "space_group": "P6_3/mmc", "share_of_atoms": 0.4, "formation_energy_eV_per_atom": -0.431, "structure_is_from": "OQMD"}], "energy_above_that_mixture_meV_per_atom": 10}, "notes_on_the_results": {"notes": ["The AuZn in the mixture lies 10 meV per atom below a measured form, which is in space group Pm-3m (COD 1510322).", "The relaxed crystal is itself among the listed phases, one from Alexandria.", "No lower state came from starting with parallel spins."]}, "run_times": {"relaxation_and_ground_state": ["The learned potential PET-MAD, first guess at the structure, which DFT may not use (10 atoms): 15 s on 4 vCPUs (AMD EPYC).", "r²SCAN single point, 5 runs (10 atoms): from 8 s (50 k-points, spin-polarised) to 22 s (576 k-points) on 4 vCPUs (AMD EPYC), summing to 73 s.", "r²SCAN relaxation (10 atoms, 288 k-points, 5 steps): 10 s on 16 vCPUs (AMD EPYC).", "r²SCAN single point with band energies (10 atoms, 324 k-points, bands at 162 k-points): 10 s on 16 vCPUs (AMD EPYC).", "r²SCAN single point with density of states (10 atoms, 162 k-points, 1,296-point k-mesh for the density of states): 19 s on 4 vCPUs (AMD EPYC).", "r²SCAN+SOC single point with density of states (10 atoms, 162 k-points, 1,296-point k-mesh for the density of states): 25 s on 16 vCPUs (AMD EPYC).", "Together these used 19 vCPU-minutes."]}}